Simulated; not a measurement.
{"formula": "Ca4Ni4Si3", "space_group": "Cmcm", "property": "optical response and colour of a metal", "method": {"name": "r²SCAN", "program": "dft", "known_error": "In our tests on 21 metals, its reflectance near 633 nm missed the measured one by 4 percentage points in the median, but by 19 to 28 in copper, TiN and AuAl₂, and in an earlier test by 38 in VN."}, "notes": ["The spectrum is that of independent particles, without local fields or spin–orbit coupling. The free electrons' damping isn't calculated, but taken as 0.1 eV. The transitions between bands are smeared by 0.1 eV, and their lifetimes, which would smooth peaks and dips, are left out.", "A reflectance is a flat surface's at normal incidence, and the colour is that of its mirror reflection in daylight. They and ε are means over polarisations. The film is free-standing and has that mean ε, and the sunlight is AM1.5G. The sphere is far smaller than the wavelength, and a value for a range is a mean over photon energy.", "The lowest plasmon is taken as the first energy at which ε₁ rises through zero with an ε₂ under 2, or under 5 if that zero is sharp. The strongest peak of energy loss can lie far higher. Over 8 eV ε₁ often grazes zero, so the plasmon can be many eV wide, and another zero could have counted. Its energy hasn't been tested against measurement."], "structure": {"cell": {"a": 4.055, "b": 10.38, "c": 19.422}, "sites": [["Ca", "4a", 0, 0, 0], ["Ca", "4c", 0, 0.2619, 0.25], ["Ca", "8f", 0, 0.4466, 0.6498], ["Ni", "8f", 0, 0.1581, 0.6431], ["Ni", "8f", 0, 0.2727, 0.5342], ["Si", "4c", 0, 0.9573, 0.25], ["Si", "8f", 0, 0.284, 0.0849]], "relaxed_in": "r²SCAN", "starting_structure": "a guess, made by putting other elements into another crystal's structure, and relaxing or resizing it with learned potentials"}, "values": {"unscreened_plasma_energy_of_free_electrons_eV": 3.65, "least_unscreened_plasma_energy_over_polarisations_eV": 0.93, "polarisation_of_plasmon_and_onset": "along a", "lowest_plasmon_eV": 13.67, "interband_onset_eV": null, "reflectance_percent": {"450 nm": 46, "550 nm": 48, "633 nm": 56, "650 nm": 57}, "permittivity_at_633_nm": {"ε1": -3.2, "ε2": 13}, "interband_ε2": {"0.5 eV": 25, "0.75 eV": 23, "1 eV": 20, "1.25 eV": 18, "1.5 eV": 16, "2 eV": 12, "3 eV": 8.1, "5 eV": 5.3}, "plasmonic_quality_−ε1/ε2_at_633_nm": 0.24, "colour_CIELAB": {"L*": 76, "a*": 5, "b*": 3, "C*": 6}, "sunlight_absorbed_by_an_opaque_piece_percent": 45, "daylight_through_a_10_nm_film_percent": 38, "width_of_hyperbolic_range_eV": 0.6, "absorption_of_a_small_sphere_in_water_um2_per_um3": {"400 to 700 nm": 26, "700 to 1350 nm": 5.9}, "mean_interband_ε2_from_800_to_2500_nm": 20}, "ground_state": {"method": "r²SCAN", "program": "dft", "energy_above_hull_meV_per_atom": 5, "magnetic_order": "none"}, "notes_on_the_results": {"notes": ["The free electrons' plasma energy is 3.65 eV (5.3 along a, 0.9 along b and 3.3 along c). The plasmon is given for light polarised along a, where the crystal conducts best. That polarisation's ε₁ first rises through zero at 3.85 eV, but with an ε₂ of 4.4 that is too damped to count as a plasmon. With such a loss a zero counts only if its width is under a fifth of its energy, and this one's width is 1.56 eV. The lowest zero that is sharp, or has little loss, is the plasmon at 13.67 eV.", "Up to 8 eV, the mean ε₂ of the transitions between bands has a local peak of 6.4 at 4.5 eV. For light polarised along a, the ε₂ of the transitions between bands is already over 1 at 0.3 eV, the lowest energy that is looked at, so no onset is given. A clear window, in which it stays under 1 just above the plasmon, is looked for only where the plasmon lies under 5 eV.", "At 633 nm, by axis, ε is −8.2 + 8.6i along a, 3.2 + 17i along b and −4.6 + 15i along c. Depending on the polarisation, it reflects 65% along a, 48% along b and 56% along c, a contrast of 17 points.", "The absorption of a small sphere of it in water has no strong, clear peak between 0.5 and 5 eV, but rises to 69 μm² per μm³ by 5 eV. The sphere's plasmon needs ε₁ near −3.5 and a small ε₂.", "From 0.34 eV to 0.94 eV the crystal is hyperbolic: ε₁ is negative for one polarisation and positive for another, and in both larger in size than ε₂. The loss matters least at 0.44 eV, where ε is −170 + 53i along a, 19 + 8.9i along b and −24 + 56i along c. Its lower end is set by the positive ε₁, and just beyond it ε is 10 + 11i along b. Its upper end is set by the positive ε₁, and just beyond it ε is 15 + 15i along b. The next widest such range is from 0.99 to 1.29 eV."]}, "run_times": {"this_property": ["r²SCAN single point with independent-particle optics (22 atoms, 192 k-points, 96-point k-mesh for the optics, 326 bands, k·p interpolation between the k-points): 2.2 min on 16 vCPUs (AMD EPYC)."]}}